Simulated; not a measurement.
{"formula": "Ag2SnF8", "space_group": "C2/m", "property": "Mössbauer parameters", "of": {"nucleus": "119Sn"}, "method": {"name": "r²SCAN", "program": "dft", "known_error": "In our tests its isomer shifts missed 27 measured ones by 0.12 mm/s on average, and its splittings were typically a quarter off, and too large for tin(II)."}, "notes": ["The parameters are for atoms at rest. Velocities are for the γ ray of 23.87 keV. The splitting has the sign of eQVzz, for the excited level's tabulated quadrupole moment Q of −132 mb (Stone, IAEA, INDC(NDS)-0833, 2021).", "The hyperfine field rests on the calculated magnetic order, leaves out its orbital and dipolar parts, and isn't given as a value. At Sb in Pd₂MnSb it was 15% too large (Phys. Rev. C 13, OSTI 7362589).", "The isomer shift is against CaSnO₃ or SnO₂, from the density at the nucleus by a straight line that is fitted to the measured shifts of 27 sites. How well it ranks similar crystals hasn't been tested.", "Spin–orbit coupling is left out, which can move the gradients at and beside Sn. In our tests it moved some heavy elements' by next to nothing, and Bi's in Bi₂Se₃ by over half.", "The gradients are those of the magnetic state, whose order, uneven filling of the orbitals or slight distortion can give a site a gradient or an asymmetry that the structure's symmetry forbids.", "The remaining notes are on the crystal's structure and ground state.", "r²SCAN can choose the wrong magnetic order, or give one to a crystal that really has none."], "caution": "The crystal's structure or ground state is in some doubt; see the notes after the results.", "structure": {"cell": {"a": 9.144, "b": 7.233, "c": 4.759, "beta": 101.72}, "sites": [["Ag", "4i", 0.359, 0, 0.7135], ["Sn", "2a", 0, 0, 0], ["F", "4i", 0.1289, 0, 0.7099], ["F", "4i", 0.4163, 0, 0.2379], ["F", "8j", 0.1312, 0.1904, 0.2151]], "relaxed_in": "r²SCAN", "starting_structure": "a calculated one from the Alexandria database"}, "values": {"sites": {"Sn": {"isomer_shift_mm_per_s": -0.27, "quadrupole_splitting_mm_per_s": -0.36, "Vzz_1e21_V_per_m2": 4.34, "asymmetry": 0.02, "Vzz_axis": "at 79° to its shortest bond (to F)", "contact_hyperfine_field_T": null}}}, "ground_state": {"method": "r²SCAN", "program": "dft", "energy_above_hull_meV_per_atom": 33, "magnetic_order": "antiferromagnetic"}, "notes_on_the_results": {"notes": ["At Sn the calculation gives a contact hyperfine field of size 1.6 T.", "By Löwdin's projections, Sn's valence shell holds 0.71 s and 1.20 p electrons, of which the p orbital along the axis of Vzz holds 0.39 electrons, and the two across it 0.40 each on average. These counts move charge from anions to cations, so they compare only between sites with like neighbours, and to about 0.03 electron. In our tests an imbalance of under 0.2 electron followed the gradient poorly. In a few test crystals an s electron was worth about +3.6 mm/s of shift, and a p electron −0.4.", "The remaining notes are on the crystal's structure and ground state.", "In rougher runs, whose k-points may differ, another magnetic order has nearly the lowest one's energy, and a gap in r²SCAN that is about 0.3 eV narrower.", "Without a U, the gap in r²SCAN of a compound with moments on an open d shell can be several times too narrow."]}, "run_times": {"this_property": ["r²SCAN single point with electric field gradients (22 atoms, 128 k-points, spin-polarised): 24 s on 16 vCPUs (AMD EPYC).", "r²SCAN single point (22 atoms, 128 k-points, spin-polarised): 24 s on 16 vCPUs (AMD EPYC).", "Together these used 13 vCPU-minutes."]}}